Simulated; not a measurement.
{"formula": "CuAu6Zn", "space_group": "P4/mmm", "property": "Bader charges", "method": {"name": "r²SCAN, with Bader's analysis of the density", "program": "our DFT code", "known_error": "In our tests on over 100 crystals, our DFT code's and VASP's mean charges of an element differed by 0.01 e in the median, and by about 0.3 e at most, in perchlorates, where our DFT code's match a calculation with all the electrons."}, "notes": ["A Bader charge is not an oxidation state: in a salt it's usually smaller, and in an alloy it also counts how the atoms share the space.", "Our own script averages the atoms' charges, and gives any maximum of the density on a bond between two like atoms of a non-metal or metalloid to those atoms.", "Electrons between the atoms, as in an electride, count as an atom's unless the density has a maximum there.", "The values leave out spin–orbit coupling."], "structure": {"cell": {"a": 5.713, "c": 4.014}, "sites": [["Cu", "1a", 0, 0, 0], ["Au", "2f", 0, 0.5, 0], ["Au", "4k", 0.2488, 0.2488, 0.5], ["Zn", "1c", 0.5, 0.5, 0]], "relaxed_in": "r²SCAN", "starting_structure": "a calculated one from the Alexandria database"}, "values": {"mean_charges_e": {"Cu": 0.41, "Au": -0.19, "Zn": 0.71}, "mean_basin_volumes_Å3": {"Cu": 11.6, "Au": 18.0, "Zn": 11.4}}, "ground_state": {"method": "r²SCAN", "program": "our DFT code", "energy_above_hull_meV_per_atom": 18, "magnetic_order": "none"}, "run_times": {"this_property": ["Our DFT code, r²SCAN single point with Bader charges (8 atoms, 648 k-points): 29 s on 4 vCPUs (AMD EPYC)."]}}